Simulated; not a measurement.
{"material": "amorphous Ga₀.₉Be₀.₁O₁.₄₅ on GaN", "family": "amorphous insulators on GaN and silicon carbide", "design": {"channel": "GaN", "host": "Ga", "guest": "Be", "share": 0.1, "nitrogen": 0}, "what": "one periodic stack of amorphous Ga₀.₉Be₀.₁O₁.₄₅ and GaN(0001), with two interfaces", "formula": "Be5Ga168H18N120O86", "method": "Quenched from the melt with the learned potential PET-MAD, and partly relaxed in r²SCAN with the channel's inner planes held. The barriers use this stack's line-up, HSE06 edges for the channel, and dielectric-dependent PBE0 edges for the vibrating glass. The channel is two mirrored halves, whose backs are capped with hydrogen and face each other across a gap.", "check_against_measurements": {"summary": "Barriers for holes were compared with 18 photoemission values from three groups, mostly of simple oxides on GaN. A change of insulator within one group's values was 0.63 eV off, against 1.03 eV for predicting no change, but among the metal oxides alone it was hardly better than predicting no change. Barriers for electrons failed the same check (1.6 eV off, no better than no change), and oxynitrides, the interface's own dipole and the other properties are unchecked.", "properties": {"barrier for holes": {"bar": "missed, with an error in a change of 0.63 eV, where 0.5 was allowed and predicting no change gives 1.03", "least_change_taken_as_resolved": "0.65 eV"}}, "failed": {"barrier for electrons": "an error in a change of 1.63 eV, against a bar of 0.50 and 1.60 for predicting no change"}}, "known_limit": "Against 12 measured cases on GaN and SiC, ten of this method's conduction edges were within about 0.8 eV, as often high as low. MgO's was about 3 eV too low, and that of an oxide of Al and Ti 1.5 eV too high. So a change in the barrier for electrons between insulators was no better than predicting none.", "caveats": ["By our own rule, a cell is partly crystallised if its cations' strongest Bragg peak is over half a perfect crystal's. Glassy ones have 0.15 to 0.4 of it, and some lie between.", "The hybrid's gaps of these glasses can miss those of real films by about 2 eV either way. Silica's is 9.9 eV against a measured 8.9 (Afanas'ev and Stesmans, 2000), and MgO's barriers on GaN are 2.3 eV for holes and 0.1 for electrons, against a measured 1.2 and 2.8 (Supardan and colleagues, 2019)."], "against_photoemission": "This very pair wasn't compared. In the check's Ga₂O₃ on GaN, the insulator's conduction edge over the channel's valence edge is 0.38 eV below one group's measured value, and the barrier for holes is within 0.1 eV of one group's measured value. This design may miss by another amount.", "quench_ps": 14.1, "partly_crystallised": false, "strongest_bragg_peak_of_the_cations": 0.229, "barriers_ev": {"electrons": 1.053, "holes": 0.566}, "r2scan_gap_at_one_k_point_ev": 1.85, "largest_force_left_ev_angstrom": 0.073, "structure_from_learned_potential": {"lattice_angstrom": [[9.567, 5.524, 0.0], [-9.567, 5.524, 0.0], [0.0, 0.0, 47.111]], "sites_fractional": [["Ga", 0.994, 0.4976, 0.5927], ["Ga", 0.1654, 0.8351, 0.5967], ["Ga", 0.9913, 0.9939, 0.5932], ["Ga", 0.1616, 0.3309, 0.5956], ["Ga", 0.3259, 0.6596, 0.5979], ["Ga", 0.32, 0.163, 0.5969], ["Ga", 0.4986, 0.4975, 0.5947], ["Ga", 0.6601, 0.8262, 0.5952], ["Ga", 0.4922, 0.9995, 0.5991], ["Ga", 0.6631, 0.3334, 0.5964], ["Ga", 0.832, 0.6623, 0.5929], ["Ga", 0.8279, 0.1612, 0.5906], ["N", 0.1647, 0.6671, 0.5831], ["N", 0.3309, 0.0019, 0.583], ["N", 0.1581, 0.1636, 0.5818], ["N", 0.3296, 0.4968, 0.5824], ["N", 0.4928, 0.8315, 0.5843], ["N", 0.4914, 0.3264, 0.583], ["N", 0.6649, 0.6636, 0.5812], ["N", 0.8242, 0.9903, 0.5801], ["N", 0.6578, 0.1632, 0.5829], ["N", 0.8273, 0.4944, 0.58], ["N", 0.9993, 0.8316, 0.5809], ["N", 0.9986, 0.3324, 0.5805], ["Ga", 0.1674, 0.6676, 0.541], ["Ga", 0.3334, 0.0005, 0.5413], ["Ga", 0.1662, 0.1667, 0.5403], ["Ga", 0.3328, 0.4999, 0.5408], ["Ga", 0.4987, 0.8336, 0.5416], ["Ga", 0.4988, 0.3321, 0.5411], ["Ga", 0.6665, 0.6666, 0.54], ["Ga", 0.8322, 0.9979, 0.5394], ["Ga", 0.6638, 0.1661, 0.5408], ["Ga", 0.8322, 0.4989, 0.5395], ["Ga", 0.0007, 0.8332, 0.54], ["Ga", 0.0009, 0.3337, 0.5395], ["N", 0.0, 0.5, 0.5268], ["N", 0.1667, 0.8333, 0.5268], ["N", 0.0, 0.0, 0.5268], ["N", 0.1667, 0.3333, 0.5268], ["N", 0.3333, 0.6667, 0.5268], ["N", 0.3333, 0.1667, 0.5268], ["N", 0.5, 0.5, 0.5268], ["N", 0.6667, 0.8333, 0.5268], ["N", 0.5, 0.0, 0.5268], ["N", 0.6667, 0.3333, 0.5268], ["N", 0.8333, 0.6667, 0.5268], ["N", 0.8333, 0.1667, 0.5268], ["Ga", 0.0, 0.5, 0.4853], ["Ga", 0.1667, 0.8333, 0.4853], ["Ga", 0.0, 0.0, 0.4853], ["Ga", 0.1667, 0.3333, 0.4853], ["Ga", 0.3333, 0.6667, 0.4853], ["Ga", 0.3333, 0.1667, 0.4853], ["Ga", 0.5, 0.5, 0.4853], ["Ga", 0.6667, 0.8333, 0.4853], ["Ga", 0.5, 0.0, 0.4853], ["Ga", 0.6667, 0.3333, 0.4853], ["Ga", 0.8333, 0.6667, 0.4853], ["Ga", 0.8333, 0.1667, 0.4853], ["N", 0.1667, 0.6667, 0.4717], ["N", 0.3333, 1.0, 0.4717], ["N", 0.1667, 0.1667, 0.4717], ["N", 0.3333, 0.5, 0.4717], ["N", 0.5, 0.8333, 0.4717], ["N", 0.5, 0.3333, 0.4717], ["N", 0.6667, 0.6667, 0.4717], ["N", 0.8333, 1.0, 0.4717], ["N", 0.6667, 0.1667, 0.4717], ["N", 0.8333, 0.5, 0.4717], ["N", 0.0, 0.8333, 0.4717], ["N", 1.0, 0.3333, 0.4717], ["Ga", 0.1667, 0.6667, 0.4302], ["Ga", 0.3333, 1.0, 0.4302], ["Ga", 0.1667, 0.1667, 0.4302], ["Ga", 0.3333, 0.5, 0.4302], ["Ga", 0.5, 0.8333, 0.4302], ["Ga", 0.5, 0.3333, 0.4302], ["Ga", 0.6667, 0.6667, 0.4302], ["Ga", 0.8333, 1.0, 0.4302], ["Ga", 0.6667, 0.1667, 0.4302], ["Ga", 0.8333, 0.5, 0.4302], ["Ga", 0.0, 0.8333, 0.4302], ["Ga", 1.0, 0.3333, 0.4302], ["N", 0.0, 0.5, 0.4166], ["N", 0.1667, 0.8333, 0.4166], ["N", 0.0, 0.0, 0.4166], ["N", 0.1667, 0.3333, 0.4166], ["N", 0.3333, 0.6667, 0.4166], ["N", 0.3333, 0.1667, 0.4166], ["N", 0.5, 0.5, 0.4166], ["N", 0.6667, 0.8333, 0.4166], ["N", 0.5, 0.0, 0.4166], ["N", 0.6667, 0.3333, 0.4166], ["N", 0.8333, 0.6667, 0.4166], ["N", 0.8333, 0.1667, 0.4166], ["Ga", 0.0, 0.5, 0.375], ["Ga", 0.1667, 0.8333, 0.375], ["Ga", 0.0, 0.0, 0.375], ["Ga", 0.1667, 0.3333, 0.375], ["Ga", 0.3333, 0.6667, 0.375], ["Ga", 0.3333, 0.1667, 0.375], ["Ga", 0.5, 0.5, 0.375], ["Ga", 0.6667, 0.8333, 0.375], ["Ga", 0.5, 0.0, 0.375], ["Ga", 0.6667, 0.3333, 0.375], ["Ga", 0.8333, 0.6667, 0.375], ["Ga", 0.8333, 0.1667, 0.375], ["N", 0.1667, 0.6667, 0.3615], ["N", 0.3333, 1.0, 0.3615], ["N", 0.1667, 0.1667, 0.3615], ["N", 0.3333, 0.5, 0.3615], ["N", 0.5, 0.8333, 0.3615], ["N", 0.5, 0.3333, 0.3615], ["N", 0.6667, 0.6667, 0.3615], ["N", 0.8333, 1.0, 0.3615], ["N", 0.6667, 0.1667, 0.3615], ["N", 0.8333, 0.5, 0.3615], ["N", 0.0, 0.8333, 0.3615], ["N", 1.0, 0.3333, 0.3615], ["H", 0.3333, 1.0, 0.3398], ["H", 0.1667, 0.1667, 0.3398], ["H", 0.3333, 0.5, 0.3398], ["H", 0.5, 0.8333, 0.3398], ["H", 0.6667, 0.6667, 0.3398], ["H", 0.6667, 0.1667, 0.3398], ["H", 0.8333, 0.5, 0.3398], ["H", 0.0, 0.8333, 0.3398], ["H", 1.0, 0.3333, 0.3398], ["Ga", 0.0066, 0.5025, 0.9996], ["Ga", 0.1709, 0.8349, 0.9987], ["Ga", 0.9974, 0.9961, 0.9985], ["Ga", 0.1676, 0.3307, 0.9995], ["Ga", 0.339, 0.6744, 0.0007], ["Ga", 0.3277, 0.1609, 0.9989], ["Ga", 0.5013, 0.5001, 0.0047], ["Ga", 0.6686, 0.8354, 0.0016], ["Ga", 0.5065, 0.0075, 0.0004], ["Ga", 0.6717, 0.3354, 0.0014], ["Ga", 0.8376, 0.666, 0.9998], ["Ga", 0.8392, 0.1734, 0.999], ["N", 0.1702, 0.6695, 0.0136], ["N", 0.3367, 0.9983, 0.0137], ["N", 0.1629, 0.1626, 0.0137], ["N", 0.336, 0.5035, 0.0129], ["N", 0.5052, 0.839, 0.0143], ["N", 0.4989, 0.3313, 0.0128], ["N", 0.6692, 0.6669, 0.0139], ["N", 0.8359, 0.0039, 0.0127], ["N", 0.6725, 0.1708, 0.0142], ["N", 0.8393, 0.5024, 0.0136], ["N", 0.0023, 0.8324, 0.0131], ["N", 0.0037, 0.3363, 0.0139], ["Ga", 0.1665, 0.6674, 0.0549], ["Ga", 0.3335, 0.9991, 0.0548], ["Ga", 0.1658, 0.1657, 0.0547], ["Ga", 0.3322, 0.5001, 0.0554], ["Ga", 0.5006, 0.8346, 0.0554], ["Ga", 0.4992, 0.3313, 0.0553], ["Ga", 0.6682, 0.6676, 0.0558], ["Ga", 0.8349, 0.0017, 0.0547], ["Ga", 0.6678, 0.1667, 0.0553], ["Ga", 0.835, 0.5008, 0.0551], ["Ga", 0.001, 0.8337, 0.0547], ["Ga", 0.0002, 0.3337, 0.0549], ["N", 0.0, 0.5, 0.0687], ["N", 0.1667, 0.8333, 0.0687], ["N", 0.0, 0.0, 0.0687], ["N", 0.1667, 0.3333, 0.0687], ["N", 0.3333, 0.6667, 0.0687], ["N", 0.3333, 0.1667, 0.0687], ["N", 0.5, 0.5, 0.0687], ["N", 0.6667, 0.8333, 0.0687], ["N", 0.5, 0.0, 0.0687], ["N", 0.6667, 0.3333, 0.0687], ["N", 0.8333, 0.6667, 0.0687], ["N", 0.8333, 0.1667, 0.0687], ["Ga", 0.0, 0.5, 0.1103], ["Ga", 0.1667, 0.8333, 0.1103], ["Ga", 0.0, 0.0, 0.1103], ["Ga", 0.1667, 0.3333, 0.1103], ["Ga", 0.3333, 0.6667, 0.1103], ["Ga", 0.3333, 0.1667, 0.1103], ["Ga", 0.5, 0.5, 0.1103], ["Ga", 0.6667, 0.8333, 0.1103], ["Ga", 0.5, 0.0, 0.1103], ["Ga", 0.6667, 0.3333, 0.1103], ["Ga", 0.8333, 0.6667, 0.1103], ["Ga", 0.8333, 0.1667, 0.1103], ["N", 0.1667, 0.6667, 0.1238], ["N", 0.3333, 1.0, 0.1238], ["N", 0.1667, 0.1667, 0.1238], ["N", 0.3333, 0.5, 0.1238], ["N", 0.5, 0.8333, 0.1238], ["N", 0.5, 0.3333, 0.1238], ["N", 0.6667, 0.6667, 0.1238], ["N", 0.8333, 1.0, 0.1238], ["N", 0.6667, 0.1667, 0.1238], ["N", 0.8333, 0.5, 0.1238], ["N", 0.0, 0.8333, 0.1238], ["N", 1.0, 0.3333, 0.1238], ["Ga", 0.1667, 0.6667, 0.1654], ["Ga", 0.3333, 1.0, 0.1654], ["Ga", 0.1667, 0.1667, 0.1654], ["Ga", 0.3333, 0.5, 0.1654], ["Ga", 0.5, 0.8333, 0.1654], ["Ga", 0.5, 0.3333, 0.1654], ["Ga", 0.6667, 0.6667, 0.1654], ["Ga", 0.8333, 1.0, 0.1654], ["Ga", 0.6667, 0.1667, 0.1654], ["Ga", 0.8333, 0.5, 0.1654], ["Ga", 0.0, 0.8333, 0.1654], ["Ga", 1.0, 0.3333, 0.1654], ["N", 0.0, 0.5, 0.179], ["N", 0.1667, 0.8333, 0.179], ["N", 0.0, 0.0, 0.179], ["N", 0.1667, 0.3333, 0.179], ["N", 0.3333, 0.6667, 0.179], ["N", 0.3333, 0.1667, 0.179], ["N", 0.5, 0.5, 0.179], ["N", 0.6667, 0.8333, 0.179], ["N", 0.5, 0.0, 0.179], ["N", 0.6667, 0.3333, 0.179], ["N", 0.8333, 0.6667, 0.179], ["N", 0.8333, 0.1667, 0.179], ["Ga", 0.0, 0.5, 0.2205], ["Ga", 0.1667, 0.8333, 0.2205], ["Ga", 0.0, 0.0, 0.2205], ["Ga", 0.1667, 0.3333, 0.2205], ["Ga", 0.3333, 0.6667, 0.2205], ["Ga", 0.3333, 0.1667, 0.2205], ["Ga", 0.5, 0.5, 0.2205], ["Ga", 0.6667, 0.8333, 0.2205], ["Ga", 0.5, 0.0, 0.2205], ["Ga", 0.6667, 0.3333, 0.2205], ["Ga", 0.8333, 0.6667, 0.2205], ["Ga", 0.8333, 0.1667, 0.2205], ["N", 0.1667, 0.6667, 0.2341], ["N", 0.3333, 1.0, 0.2341], ["N", 0.1667, 0.1667, 0.2341], ["N", 0.3333, 0.5, 0.2341], ["N", 0.5, 0.8333, 0.2341], ["N", 0.5, 0.3333, 0.2341], ["N", 0.6667, 0.6667, 0.2341], ["N", 0.8333, 1.0, 0.2341], ["N", 0.6667, 0.1667, 0.2341], ["N", 0.8333, 0.5, 0.2341], ["N", 0.0, 0.8333, 0.2341], ["N", 1.0, 0.3333, 0.2341], ["H", 0.3333, 1.0, 0.2558], ["H", 0.1667, 0.1667, 0.2558], ["H", 0.3333, 0.5, 0.2558], ["H", 0.5, 0.8333, 0.2558], ["H", 0.6667, 0.6667, 0.2558], ["H", 0.6667, 0.1667, 0.2558], ["H", 0.8333, 0.5, 0.2558], ["H", 0.0, 0.8333, 0.2558], ["H", 1.0, 0.3333, 0.2558], ["Ga", 0.8533, 0.1545, 0.6986], ["Ga", 0.5346, 0.281, 0.8029], ["O", 0.1893, 0.0831, 0.8476], ["O", 0.2831, 0.7856, 0.7173], ["O", 0.7451, 0.0409, 0.728], ["O", 0.6151, 0.099, 0.8511], ["Ga", 0.9034, 0.9849, 0.7772], ["Ga", 0.7719, 0.6774, 0.7019], ["O", 0.2499, 0.0043, 0.7562], ["Ga", 0.5618, 0.4193, 0.6608], ["O", 0.5794, 0.3542, 0.7683], ["O", 0.9621, 0.6081, 0.8397], ["O", 0.0442, 0.771, 0.7389], ["O", 0.4607, 0.0036, 0.6394], ["O", 0.7211, 0.7407, 0.9076], ["O", 0.7959, 0.6379, 0.961], ["O", 0.4443, 0.6512, 0.7498], ["O", 0.428, 0.3535, 0.8197], ["O", 0.3565, 0.7254, 0.9627], ["O", 0.4897, 0.0472, 0.6988], ["O", 0.4488, 0.5831, 0.8914], ["O", 0.4232, 0.083, 0.8098], ["O", 0.467, 0.2246, 0.8669], ["Be", 0.7436, 0.8985, 0.7263], ["Ga", 0.5235, 0.8593, 0.9458], ["O", 0.7107, 0.0394, 0.6727], ["Ga", 0.8855, 0.2559, 0.8864], ["O", 0.2294, 0.9674, 0.6912], ["Ga", 0.2815, 0.4954, 0.7644], ["Ga", 0.1411, 0.1765, 0.6592], ["O", 0.0543, 0.3619, 0.9061], ["Ga", 0.9664, 0.3069, 0.7726], ["O", 0.6968, 0.5012, 0.8804], ["O", 0.1388, 0.034, 0.9095], ["O", 0.0049, 0.3769, 0.8113], ["O", 0.7384, 0.849, 0.7575], ["O", 0.1366, 0.3141, 0.6357], ["Ga", 0.0598, 0.6322, 0.7598], ["O", 0.9657, 0.9376, 0.9597], ["O", 0.5558, 0.0304, 0.9614], ["Ga", 0.5834, 0.5389, 0.9043], ["Be", 0.4485, 0.4904, 0.8082], ["O", 0.2169, 0.2343, 0.6947], ["Ga", 0.813, 0.9837, 0.6505], ["O", 0.559, 0.8979, 0.9095], ["O", 0.7265, 0.243, 0.9063], ["O", 0.0307, 0.7701, 0.8801], ["Ga", 0.5269, 0.9502, 0.6718], ["O", 0.4848, 0.9795, 0.7541], ["Ga", 0.3432, 0.0602, 0.6598], ["O", 0.7364, 0.5188, 0.6802], ["O", 0.8991, 0.3302, 0.6799], ["Ga", 0.4311, 0.0533, 0.8494], ["O", 0.1587, 0.8271, 0.8184], ["Ga", 0.0973, 0.7777, 0.7019], ["O", 0.2366, 0.3765, 0.8594], ["Ga", 0.2846, 0.9316, 0.7894], ["O", 0.0781, 0.6272, 0.6798], ["Ga", 0.1857, 0.6786, 0.9429], ["O", 0.8742, 0.661, 0.6308], ["Ga", 0.9702, 0.3089, 0.6461], ["O", 0.8695, 0.1027, 0.8698], ["Ga", 0.0327, 0.3471, 0.9446], ["O", 0.0117, 0.0036, 0.7373], ["Ga", 0.5033, 0.6575, 0.655], ["O", 0.8465, 0.146, 0.6282], ["O", 0.1643, 0.3253, 0.9617], ["O", 0.2749, 0.1532, 0.6368], ["O", 0.2537, 0.7534, 0.775], ["O", 0.9251, 0.5032, 0.7314], ["Be", 0.0721, 0.9158, 0.7527], ["O", 0.6597, 0.8227, 0.9623], ["Ga", 0.5809, 0.7762, 0.8892], ["Ga", 0.2388, 0.5139, 0.8881], ["O", 0.8313, 0.74, 0.8343], ["O", 0.967, 0.9668, 0.6329], ["O", 0.6769, 0.3715, 0.6346], ["Ga", 0.1495, 0.9844, 0.9441], ["Ga", 0.9982, 0.8277, 0.6478], ["O", 0.4505, 0.7649, 0.6792], ["Ga", 0.7954, 0.7937, 0.9438], ["O", 0.6593, 0.8181, 0.6352], ["O", 0.7838, 0.2628, 0.7713], ["Ga", 0.1529, 0.9646, 0.8768], ["O", 0.9902, 0.8804, 0.7839], ["Ga", 0.3219, 0.4206, 0.7033], ["O", 0.994, 0.2716, 0.7249], ["Ga", 0.7297, 0.0256, 0.8448], ["Ga", 0.8491, 0.5036, 0.6522], ["Ga", 0.625, 0.6605, 0.7594], ["O", 0.5873, 0.6257, 0.7983], ["O", 0.4794, 0.2428, 0.6764], ["O", 0.2068, 0.5938, 0.8537], ["Ga", 0.7413, 0.4262, 0.7479], ["O", 0.8529, 0.2113, 0.9595], ["Ga", 0.1085, 0.1911, 0.7341], ["Ga", 0.6669, 0.308, 0.8668], ["O", 0.6881, 0.3483, 0.9624], ["Be", 0.6829, 0.4803, 0.9515], ["O", 0.3254, 0.6296, 0.6368], ["O", 0.2926, 0.9077, 0.8688], ["O", 0.9728, 0.4663, 0.6315], ["Be", 0.5622, 0.2096, 0.6982], ["O", 0.7815, 0.9633, 0.81], ["O", 0.708, 0.5847, 0.737], ["O", 0.5194, 0.5175, 0.6333], ["Ga", 0.0253, 0.4462, 0.7091], ["O", 0.0446, 0.5137, 0.9605], ["O", 0.0242, 0.1787, 0.7746], ["Ga", 0.2567, 0.6552, 0.6732], ["O", 0.6187, 0.8249, 0.8518], ["O", 0.2825, 0.3609, 0.7417], ["O", 0.3112, 0.4942, 0.8023], ["Ga", 0.3192, 0.262, 0.8516], ["Ga", 0.6613, 0.1274, 0.7465], ["O", 0.9161, 0.5735, 0.7867], ["O", 0.9498, 0.7875, 0.6848], ["O", 0.6878, 0.3621, 0.8262], ["Ga", 0.9674, 0.7397, 0.8087], ["Ga", 0.3398, 0.9795, 0.7249], ["O", 0.2093, 0.4996, 0.6959], ["O", 0.23, 0.6517, 0.9085], ["Ga", 0.3901, 0.7859, 0.748], ["O", 0.9614, 0.1042, 0.6749], ["O", 0.485, 0.5222, 0.6842], ["O", 0.7182, 0.8068, 0.7003], ["Ga", 0.1537, 0.7313, 0.8541], ["O", 0.5535, 0.4627, 0.9383], ["O", 0.1708, 0.8661, 0.6356], ["O", 0.2971, 0.1179, 0.9626], ["Ga", 0.8568, 0.6492, 0.8657], ["Ga", 0.8779, 0.4335, 0.8223], ["O", 0.1543, 0.8181, 0.9584], ["O", 0.8577, 0.3665, 0.8615], ["Ga", 0.6978, 0.7782, 0.822], ["Ga", 0.6889, 0.2, 0.9431], ["O", 0.6662, 0.2668, 0.7222], ["Ga", 0.1743, 0.4464, 0.8298], ["O", 0.1136, 0.4862, 0.7585]]}, "structure_after_r2scan": {"lattice_angstrom": [[9.567, 5.524, 0.0], [-9.567, 5.524, 0.0], [0.0, 0.0, 47.111]], "sites_fractional": [["Ga", 0.9942, 0.4979, 0.5931], ["Ga", 0.1653, 0.8353, 0.5969], ["Ga", 0.9909, 0.9945, 0.594], ["Ga", 0.1622, 0.3321, 0.5955], ["Ga", 0.3265, 0.6611, 0.598], ["Ga", 0.3205, 0.1634, 0.5972], ["Ga", 0.4988, 0.4988, 0.595], ["Ga", 0.6612, 0.8284, 0.5955], ["Ga", 0.4925, 0.0012, 0.5993], ["Ga", 0.6633, 0.3348, 0.5967], ["Ga", 0.8326, 0.6631, 0.5935], ["Ga", 0.8286, 0.1627, 0.591], ["N", 0.1648, 0.6673, 0.5831], ["N", 0.3309, 0.0027, 0.5831], ["N", 0.1582, 0.1639, 0.5821], ["N", 0.3303, 0.4981, 0.5824], ["N", 0.4934, 0.8331, 0.5844], ["N", 0.4916, 0.3276, 0.5831], ["N", 0.6655, 0.6652, 0.5814], ["N", 0.825, 0.9917, 0.5802], ["N", 0.6585, 0.1647, 0.583], ["N", 0.8278, 0.4956, 0.5801], ["N", 0.9993, 0.8326, 0.581], ["N", 0.9989, 0.3332, 0.5804], ["Ga", 0.1673, 0.6676, 0.5411], ["Ga", 0.3335, 0.0007, 0.5414], ["Ga", 0.1661, 0.1666, 0.5406], ["Ga", 0.3329, 0.5001, 0.5409], ["Ga", 0.4988, 0.8339, 0.5418], ["Ga", 0.4987, 0.3322, 0.5412], ["Ga", 0.6669, 0.6669, 0.5403], ["Ga", 0.8323, 0.9979, 0.5396], ["Ga", 0.6638, 0.1663, 0.541], ["Ga", 0.8323, 0.4991, 0.5397], ["Ga", 0.0006, 0.8333, 0.5402], ["Ga", 0.001, 0.3339, 0.5396], ["N", 0.0, 0.5, 0.5268], ["N", 0.1667, 0.8333, 0.5268], ["N", 0.0, 0.0, 0.5268], ["N", 0.1667, 0.3333, 0.5268], ["N", 0.3333, 0.6667, 0.5268], ["N", 0.3333, 0.1667, 0.5268], ["N", 0.5, 0.5, 0.5268], ["N", 0.6667, 0.8333, 0.5268], ["N", 0.5, 0.0, 0.5268], ["N", 0.6667, 0.3333, 0.5268], ["N", 0.8333, 0.6667, 0.5268], ["N", 0.8333, 0.1667, 0.5268], ["Ga", 0.0, 0.5, 0.4853], ["Ga", 0.1667, 0.8333, 0.4853], ["Ga", 0.0, 0.0, 0.4853], ["Ga", 0.1667, 0.3333, 0.4853], ["Ga", 0.3333, 0.6667, 0.4853], ["Ga", 0.3333, 0.1667, 0.4853], ["Ga", 0.5, 0.5, 0.4853], ["Ga", 0.6667, 0.8333, 0.4853], ["Ga", 0.5, 0.0, 0.4853], ["Ga", 0.6667, 0.3333, 0.4853], ["Ga", 0.8333, 0.6667, 0.4853], ["Ga", 0.8333, 0.1667, 0.4853], ["N", 0.1667, 0.6667, 0.4717], ["N", 0.3333, 1.0, 0.4717], ["N", 0.1667, 0.1667, 0.4717], ["N", 0.3333, 0.5, 0.4717], ["N", 0.5, 0.8333, 0.4717], ["N", 0.5, 0.3333, 0.4717], ["N", 0.6667, 0.6667, 0.4717], ["N", 0.8333, 1.0, 0.4717], ["N", 0.6667, 0.1667, 0.4717], ["N", 0.8333, 0.5, 0.4717], ["N", 0.0, 0.8333, 0.4717], ["N", 1.0, 0.3333, 0.4717], ["Ga", 0.1667, 0.6667, 0.4302], ["Ga", 0.3333, 1.0, 0.4302], ["Ga", 0.1667, 0.1667, 0.4302], ["Ga", 0.3333, 0.5, 0.4302], ["Ga", 0.5, 0.8333, 0.4302], ["Ga", 0.5, 0.3333, 0.4302], ["Ga", 0.6667, 0.6667, 0.4302], ["Ga", 0.8333, 1.0, 0.4302], ["Ga", 0.6667, 0.1667, 0.4302], ["Ga", 0.8333, 0.5, 0.4302], ["Ga", 0.0, 0.8333, 0.4302], ["Ga", 1.0, 0.3333, 0.4302], ["N", 0.0, 0.5, 0.4166], ["N", 0.1667, 0.8333, 0.4166], ["N", 0.0, 0.0, 0.4166], ["N", 0.1667, 0.3333, 0.4166], ["N", 0.3333, 0.6667, 0.4166], ["N", 0.3333, 0.1667, 0.4166], ["N", 0.5, 0.5, 0.4166], ["N", 0.6667, 0.8333, 0.4166], ["N", 0.5, 0.0, 0.4166], ["N", 0.6667, 0.3333, 0.4166], ["N", 0.8333, 0.6667, 0.4166], ["N", 0.8333, 0.1667, 0.4166], ["Ga", 0.0, 0.5, 0.375], ["Ga", 0.1667, 0.8333, 0.375], ["Ga", 0.0, 0.0, 0.375], ["Ga", 0.1667, 0.3333, 0.375], ["Ga", 0.3333, 0.6667, 0.375], ["Ga", 0.3333, 0.1667, 0.375], ["Ga", 0.5, 0.5, 0.375], ["Ga", 0.6667, 0.8333, 0.375], ["Ga", 0.5, 0.0, 0.375], ["Ga", 0.6667, 0.3333, 0.375], ["Ga", 0.8333, 0.6667, 0.375], ["Ga", 0.8333, 0.1667, 0.375], ["N", 0.1667, 0.6667, 0.3615], ["N", 0.3333, 1.0, 0.3615], ["N", 0.1667, 0.1667, 0.3615], ["N", 0.3333, 0.5, 0.3615], ["N", 0.5, 0.8333, 0.3615], ["N", 0.5, 0.3333, 0.3615], ["N", 0.6667, 0.6667, 0.3615], ["N", 0.8333, 1.0, 0.3615], ["N", 0.6667, 0.1667, 0.3615], ["N", 0.8333, 0.5, 0.3615], ["N", 0.0, 0.8333, 0.3615], ["N", 1.0, 0.3333, 0.3615], ["H", 0.3333, 1.0, 0.3398], ["H", 0.1667, 0.1667, 0.3398], ["H", 0.3333, 0.5, 0.3398], ["H", 0.5, 0.8333, 0.3398], ["H", 0.6667, 0.6667, 0.3398], ["H", 0.6667, 0.1667, 0.3398], ["H", 0.8333, 0.5, 0.3398], ["H", 0.0, 0.8333, 0.3398], ["H", 1.0, 0.3333, 0.3398], ["Ga", 0.0088, 0.5032, 0.9995], ["Ga", 0.1724, 0.8355, 0.9986], ["Ga", 0.9999, 0.9974, 0.9985], ["Ga", 0.1695, 0.3313, 0.9995], ["Ga", 0.3409, 0.6753, 0.0007], ["Ga", 0.3304, 0.162, 0.999], ["Ga", 0.5033, 0.5011, 0.0037], ["Ga", 0.6706, 0.836, 0.0015], ["Ga", 0.5083, 0.0079, 0.0002], ["Ga", 0.6735, 0.336, 0.0012], ["Ga", 0.84, 0.6668, 0.9998], ["Ga", 0.8413, 0.1742, 0.999], ["N", 0.1721, 0.6704, 0.0137], ["N", 0.3387, 0.9988, 0.0137], ["N", 0.1652, 0.1634, 0.0137], ["N", 0.3382, 0.5044, 0.0128], ["N", 0.5074, 0.8399, 0.0144], ["N", 0.5012, 0.3328, 0.0127], ["N", 0.6712, 0.6675, 0.0138], ["N", 0.8379, 0.0047, 0.0127], ["N", 0.6744, 0.1717, 0.0142], ["N", 0.8413, 0.503, 0.0136], ["N", 0.0043, 0.8334, 0.0133], ["N", 0.0055, 0.3371, 0.014], ["Ga", 0.1668, 0.6675, 0.0549], ["Ga", 0.3337, 0.9991, 0.0548], ["Ga", 0.1658, 0.1657, 0.0547], ["Ga", 0.3326, 0.5003, 0.0551], ["Ga", 0.5008, 0.8347, 0.0553], ["Ga", 0.4994, 0.3318, 0.0551], ["Ga", 0.6681, 0.6674, 0.0556], ["Ga", 0.8351, 0.0019, 0.0546], ["Ga", 0.6679, 0.1668, 0.0552], ["Ga", 0.8353, 0.5009, 0.055], ["Ga", 0.0012, 0.8338, 0.0546], ["Ga", 0.0003, 0.3338, 0.0549], ["N", 0.0, 0.5, 0.0687], ["N", 0.1667, 0.8333, 0.0687], ["N", 0.0, 0.0, 0.0687], ["N", 0.1667, 0.3333, 0.0687], ["N", 0.3333, 0.6667, 0.0687], ["N", 0.3333, 0.1667, 0.0687], ["N", 0.5, 0.5, 0.0687], ["N", 0.6667, 0.8333, 0.0687], ["N", 0.5, 0.0, 0.0687], ["N", 0.6667, 0.3333, 0.0687], ["N", 0.8333, 0.6667, 0.0687], ["N", 0.8333, 0.1667, 0.0687], ["Ga", 0.0, 0.5, 0.1103], ["Ga", 0.1667, 0.8333, 0.1103], ["Ga", 0.0, 0.0, 0.1103], ["Ga", 0.1667, 0.3333, 0.1103], ["Ga", 0.3333, 0.6667, 0.1103], ["Ga", 0.3333, 0.1667, 0.1103], ["Ga", 0.5, 0.5, 0.1103], ["Ga", 0.6667, 0.8333, 0.1103], ["Ga", 0.5, 0.0, 0.1103], ["Ga", 0.6667, 0.3333, 0.1103], ["Ga", 0.8333, 0.6667, 0.1103], ["Ga", 0.8333, 0.1667, 0.1103], ["N", 0.1667, 0.6667, 0.1238], ["N", 0.3333, 1.0, 0.1238], ["N", 0.1667, 0.1667, 0.1238], ["N", 0.3333, 0.5, 0.1238], ["N", 0.5, 0.8333, 0.1238], ["N", 0.5, 0.3333, 0.1238], ["N", 0.6667, 0.6667, 0.1238], ["N", 0.8333, 1.0, 0.1238], ["N", 0.6667, 0.1667, 0.1238], ["N", 0.8333, 0.5, 0.1238], ["N", 0.0, 0.8333, 0.1238], ["N", 1.0, 0.3333, 0.1238], ["Ga", 0.1667, 0.6667, 0.1654], ["Ga", 0.3333, 1.0, 0.1654], ["Ga", 0.1667, 0.1667, 0.1654], ["Ga", 0.3333, 0.5, 0.1654], ["Ga", 0.5, 0.8333, 0.1654], ["Ga", 0.5, 0.3333, 0.1654], ["Ga", 0.6667, 0.6667, 0.1654], ["Ga", 0.8333, 1.0, 0.1654], ["Ga", 0.6667, 0.1667, 0.1654], ["Ga", 0.8333, 0.5, 0.1654], ["Ga", 0.0, 0.8333, 0.1654], ["Ga", 1.0, 0.3333, 0.1654], ["N", 0.0, 0.5, 0.179], ["N", 0.1667, 0.8333, 0.179], ["N", 0.0, 0.0, 0.179], ["N", 0.1667, 0.3333, 0.179], ["N", 0.3333, 0.6667, 0.179], ["N", 0.3333, 0.1667, 0.179], ["N", 0.5, 0.5, 0.179], ["N", 0.6667, 0.8333, 0.179], ["N", 0.5, 0.0, 0.179], ["N", 0.6667, 0.3333, 0.179], ["N", 0.8333, 0.6667, 0.179], ["N", 0.8333, 0.1667, 0.179], ["Ga", 0.0, 0.5, 0.2205], ["Ga", 0.1667, 0.8333, 0.2205], ["Ga", 0.0, 0.0, 0.2205], ["Ga", 0.1667, 0.3333, 0.2205], ["Ga", 0.3333, 0.6667, 0.2205], ["Ga", 0.3333, 0.1667, 0.2205], ["Ga", 0.5, 0.5, 0.2205], ["Ga", 0.6667, 0.8333, 0.2205], ["Ga", 0.5, 0.0, 0.2205], ["Ga", 0.6667, 0.3333, 0.2205], ["Ga", 0.8333, 0.6667, 0.2205], ["Ga", 0.8333, 0.1667, 0.2205], ["N", 0.1667, 0.6667, 0.2341], ["N", 0.3333, 1.0, 0.2341], ["N", 0.1667, 0.1667, 0.2341], ["N", 0.3333, 0.5, 0.2341], ["N", 0.5, 0.8333, 0.2341], ["N", 0.5, 0.3333, 0.2341], ["N", 0.6667, 0.6667, 0.2341], ["N", 0.8333, 1.0, 0.2341], ["N", 0.6667, 0.1667, 0.2341], ["N", 0.8333, 0.5, 0.2341], ["N", 0.0, 0.8333, 0.2341], ["N", 1.0, 0.3333, 0.2341], ["H", 0.3333, 1.0, 0.2558], ["H", 0.1667, 0.1667, 0.2558], ["H", 0.3333, 0.5, 0.2558], ["H", 0.5, 0.8333, 0.2558], ["H", 0.6667, 0.6667, 0.2558], ["H", 0.6667, 0.1667, 0.2558], ["H", 0.8333, 0.5, 0.2558], ["H", 0.0, 0.8333, 0.2558], ["H", 1.0, 0.3333, 0.2558], ["Ga", 0.8575, 0.165, 0.699], ["Ga", 0.5469, 0.2943, 0.8036], ["O", 0.1989, 0.0926, 0.8483], ["O", 0.2916, 0.796, 0.7182], ["O", 0.7498, 0.0498, 0.7281], ["O", 0.6231, 0.1059, 0.8511], ["Ga", 0.9105, 0.9937, 0.777], ["Ga", 0.7789, 0.6883, 0.7016], ["O", 0.2568, 0.0145, 0.7568], ["Ga", 0.5658, 0.4285, 0.6614], ["O", 0.5925, 0.3782, 0.77], ["O", 0.9726, 0.617, 0.8411], ["O", 0.0515, 0.7804, 0.7396], ["O", 0.4647, 0.0118, 0.6397], ["O", 0.7281, 0.7453, 0.9078], ["O", 0.802, 0.6406, 0.961], ["O", 0.4521, 0.6622, 0.7504], ["O", 0.4395, 0.3654, 0.8208], ["O", 0.3591, 0.7274, 0.9627], ["O", 0.495, 0.0574, 0.6987], ["O", 0.4564, 0.5887, 0.8918], ["O", 0.432, 0.096, 0.8101], ["O", 0.477, 0.234, 0.8676], ["Be", 0.7499, 0.9082, 0.7258], ["Ga", 0.5262, 0.8601, 0.9457], ["O", 0.7162, 0.0483, 0.673], ["Ga", 0.8923, 0.2592, 0.8864], ["O", 0.2354, 0.9755, 0.6918], ["Ga", 0.2889, 0.5063, 0.7648], ["Ga", 0.1512, 0.1886, 0.6598], ["O", 0.061, 0.3658, 0.9062], ["Ga", 0.9741, 0.3182, 0.7734], ["O", 0.7075, 0.5076, 0.8819], ["O", 0.1473, 0.0423, 0.9099], ["O", 0.015, 0.3875, 0.8119], ["O", 0.746, 0.8571, 0.7567], ["O", 0.1419, 0.3205, 0.6354], ["Ga", 0.0664, 0.6414, 0.7606], ["O", 0.9703, 0.9412, 0.9598], ["O", 0.5592, 0.0312, 0.9615], ["Ga", 0.5894, 0.5432, 0.905], ["Be", 0.4575, 0.5, 0.8086], ["O", 0.2246, 0.2441, 0.6952], ["Ga", 0.8167, 0.9866, 0.6518], ["O", 0.5652, 0.9019, 0.9096], ["O", 0.7329, 0.2464, 0.9065], ["O", 0.0407, 0.7795, 0.8814], ["Ga", 0.5324, 0.9593, 0.672], ["O", 0.4919, 0.99, 0.7545], ["Ga", 0.3524, 0.0723, 0.6612], ["O", 0.7405, 0.5264, 0.6802], ["O", 0.9013, 0.3406, 0.6801], ["Ga", 0.4404, 0.0637, 0.8496], ["O", 0.1675, 0.8389, 0.8195], ["Ga", 0.105, 0.7864, 0.7027], ["O", 0.2446, 0.3839, 0.8597], ["Ga", 0.2913, 0.9431, 0.7903], ["O", 0.0849, 0.6342, 0.6809], ["Ga", 0.1886, 0.681, 0.9429], ["O", 0.8752, 0.6602, 0.6312], ["Ga", 0.9729, 0.3082, 0.647], ["O", 0.8734, 0.104, 0.8705], ["Ga", 0.0364, 0.3487, 0.9445], ["O", 0.0195, 0.0131, 0.7378], ["Ga", 0.5066, 0.6649, 0.6551], ["O", 0.8502, 0.1476, 0.6283], ["O", 0.166, 0.3247, 0.9618], ["O", 0.2779, 0.1561, 0.6372], ["O", 0.2608, 0.7644, 0.776], ["O", 0.9299, 0.5114, 0.7322], ["Be", 0.0803, 0.9259, 0.7534], ["O", 0.6627, 0.8234, 0.9622], ["Ga", 0.5892, 0.7815, 0.8891], ["Ga", 0.2471, 0.5201, 0.8881], ["O", 0.8401, 0.7476, 0.8356], ["O", 0.9645, 0.9639, 0.6335], ["O", 0.6755, 0.3731, 0.6348], ["Ga", 0.1549, 0.9879, 0.9441], ["Ga", 0.0009, 0.8273, 0.648], ["O", 0.4549, 0.774, 0.6791], ["Ga", 0.8009, 0.7971, 0.944], ["O", 0.6608, 0.8231, 0.6355], ["O", 0.7908, 0.2694, 0.7725], ["Ga", 0.1632, 0.9734, 0.8773], ["O", 0.9976, 0.8897, 0.7845], ["Ga", 0.3289, 0.43, 0.704], ["O", 0.0007, 0.282, 0.7247], ["Ga", 0.736, 0.0313, 0.8448], ["Ga", 0.8484, 0.5005, 0.6525], ["Ga", 0.6317, 0.6694, 0.7599], ["O", 0.5964, 0.635, 0.7987], ["O", 0.4838, 0.2538, 0.6776], ["O", 0.2176, 0.6035, 0.8539], ["Ga", 0.7451, 0.4389, 0.7473], ["O", 0.8562, 0.2136, 0.9598], ["Ga", 0.114, 0.201, 0.735], ["Ga", 0.677, 0.3164, 0.8675], ["O", 0.6907, 0.3497, 0.9623], ["Be", 0.6878, 0.4831, 0.9516], ["O", 0.3285, 0.6351, 0.6369], ["O", 0.3037, 0.9175, 0.8694], ["O", 0.9725, 0.4645, 0.6317], ["Be", 0.5672, 0.2193, 0.699], ["O", 0.7885, 0.97, 0.81], ["O", 0.7145, 0.5965, 0.7365], ["O", 0.5195, 0.5214, 0.6335], ["Ga", 0.0312, 0.4571, 0.7091], ["O", 0.0495, 0.5154, 0.9606], ["O", 0.0303, 0.1885, 0.7747], ["Ga", 0.2619, 0.6618, 0.6733], ["O", 0.6255, 0.8301, 0.8519], ["O", 0.2889, 0.3712, 0.7422], ["O", 0.3198, 0.5017, 0.8026], ["Ga", 0.3293, 0.2712, 0.852], ["Ga", 0.6695, 0.1371, 0.7477], ["O", 0.9272, 0.5847, 0.7881], ["O", 0.9573, 0.7942, 0.6852], ["O", 0.6986, 0.3718, 0.8271], ["Ga", 0.9765, 0.7498, 0.8096], ["Ga", 0.3467, 0.988, 0.7257], ["O", 0.2161, 0.5076, 0.6962], ["O", 0.2364, 0.6562, 0.9087], ["Ga", 0.397, 0.7962, 0.7492], ["O", 0.9696, 0.1238, 0.674], ["O", 0.4916, 0.5334, 0.6846], ["O", 0.7324, 0.8236, 0.6987], ["Ga", 0.1639, 0.7404, 0.8548], ["O", 0.5575, 0.4701, 0.9395], ["O", 0.1715, 0.8644, 0.6354], ["O", 0.3031, 0.1202, 0.9627], ["Ga", 0.8668, 0.6573, 0.8669], ["Ga", 0.8886, 0.4439, 0.8232], ["O", 0.1571, 0.82, 0.9586], ["O", 0.8678, 0.3732, 0.8622], ["Ga", 0.7083, 0.7862, 0.8225], ["Ga", 0.6924, 0.2006, 0.943], ["O", 0.6676, 0.2754, 0.7236], ["Ga", 0.1842, 0.4559, 0.8302], ["O", 0.1209, 0.4966, 0.759]]}, "definitions": "The barrier for holes is the channel's valence edge less the insulator's, and that for electrons is the insulator's conduction edge less the channel's. By our own rule, the glass's valence edge passes over one filled level for every 20 anions, which in oxides usually puts it 0.2 to 0.7 eV under the highest, and with nitrogen can put it further. Its conduction edge passes over up to as many empty levels that are spread over fewer than ten atoms.", "run_times": ["r²SCAN and HSE06 on the channel's crystal (4 atoms): 11 s on 16 vCPUs (Intel Xeon).", "melt, quench and vibrations of the glass with PET-MAD, 6 runs (125 atoms): 1,600 to 3,230 s each on 4 vCPUs (AMD EPYC, Intel Xeon).", "r²SCAN relaxation of the glass in the DFT code, 6 runs (125 atoms): 247 to 411 s each on 16 vCPUs (AMD EPYC, Intel Xeon).", "levels of the glass in the DFT code, once with HSE06 and twice with dielectric-dependent PBE0, 6 runs (125 atoms): 577 to 704 s each on 16 vCPUs (AMD EPYC, Intel Xeon).", "melt and quench of the insulator on the channel with PET-MAD, 10 runs (307 atoms): 766 to 1,980 s each on 16 vCPUs (AMD EPYC, Intel Xeon).", "r²SCAN relaxation of the stack in the DFT code, 10 runs (397 atoms): 268 to 1,470 s each on 16 vCPUs (AMD EPYC, Intel Xeon)."]}